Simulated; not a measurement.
{"formula": "CsNbB2O6", "space_group": "Pmn2_1", "property": "an insulator's band gap by Slater's half-occupation idea, a semilocal stand-in for GW", "method": {"name": "the DFT-1/2 method, starting from the crystal as relaxed in r²SCAN", "program": "VASP 6.6.1; Quantum ESPRESSO 7.5 for the free atoms' tabulated potentials", "run_in": "PBEsol-1/2", "in_general": "Ferreira, Marques and Teles's method (2008) adds to PBEsol the change in an atom's potential on losing half an electron, cut off to give the widest gap. It is self-consistent, without spin–orbit coupling. Against Tran and Blaha's measured gaps (2017), ours average 0.3 eV too wide for 32 semiconductors (at worst 1.0), and too narrow for five wide-gap oxides (0.5), seven wide-gap halides (1.0), and copper(I) oxide and halides (0.9). Quantum ESPRESSO's atomic code gives that change in the potential, and VASP the levels. Our own scripts trim the change, add it to the PAW data, choose the shells and radii, and find the band edges.", "caveats": ["Its base functional and its rule for d shells were kept here partly because the alternatives overshot measured gaps further, and this crystal may have been among those compared."]}, "structure": {"cell": {"a": 7.579, "b": 3.996, "c": 9.766}, "sites": [["Cs", "2a", 0, 0.0305, 0], ["Nb", "2a", 0, 0.3859, 0.3897], ["B", "4b", 0.1632, 0.5111, 0.678], ["O", "2a", 0, 0.5346, 0.7439], ["O", "2a", 0, 0.937, 0.3889], ["O", "4b", 0.1765, 0.4408, 0.5429], ["O", "4b", 0.191, 0.4346, 0.2551]], "relaxed_in": "r²SCAN", "starting_structure": "a measured one from the Crystallography Open Database"}, "values": {"band_gap_in_PBEsol-1/2_in_eV": 5.01, "excess_of_the_least_direct_gap_over_the_band_gap_in_PBEsol-1/2_in_eV": 0.23}, "notes_on_the_results": {"notes": ["Band gap in PBEsol-1/2, by VASP, on the structure that r²SCAN gave: 5.01 eV, indirect, from the zone-boundary point k = (0, 0.5, 0) to Γ. The least direct gap is 5.24 eV, at Γ. Here k is in the reciprocal axes of the conventional cell.", "In plain PBEsol, the valence top's projection on the atoms' orbitals is 99% O p. Half an electron was taken from O 2p.", "The radius was scanned on a coarser k-mesh, where plain PBEsol gives a gap of 3.32 eV. With O 2p's potential cut off at 1.24, 1.45 and 1.70 Å, the gap is 4.92, 4.99 and 4.52 eV, so 1.37 Å was taken, at the peak of a curve through those.", "With the correction, the projection is 98% O p at the valence top, and 79% Nb d at the conduction bottom.", "Band gap in r²SCAN itself, by our DFT code in the ground state: 3.81 eV, indirect, from the zone-boundary point k = (0, 0.5, 0) to Γ."]}, "run_times": {"this_calculation": ["VASP, PBEsol-1/2 ground state and band-edge search, with the coarser runs that choose the correction (20 atoms, 36 k-points): 7.5 min on 16 vCPUs (AMD EPYC)."]}}